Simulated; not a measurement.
{"formula": "MgScGaO4", "space_group": "Imma", "property": "point defect", "of": {"defect": "O vacancy", "site": ["O", "8h", 0, 0.007, 0.2468]}, "method": {"name": "DD-RSH-CAM supercell at one k-point, with the atoms held where r²SCAN left them after a search in PBEsol, and corrected for its size", "program": "VASP 6.6.1, with our DFT code for the band gap and the permittivities, and pydefect 0.10.1 for the correction", "known_error": "Seven anion vacancies' levels were 0.2 eV from measured ones on average."}, "notes": ["The remaining notes are on the crystal's structure and ground state.", "The gap in r²SCAN is typically 20 to 30% too narrow, by our tests."], "caution": "Some of these results are doubtful; see the notes after them.", "values": {"host_band_gap_eV": 6.42, "stable_charges": [2, 1, 0], "further_charges_may_be_stable": true, "transition_levels": [{"charges": "+2/+1", "above_valence_band_eV": 4.19, "below_conduction_band_eV": 2.23}, {"charges": "+1/0", "above_valence_band_eV": 4.22, "below_conduction_band_eV": 2.21}]}, "structure": {"cell": {"a": 5.943, "b": 6.068, "c": 8.454}, "sites": [["Mg", "4c", 0.25, 0.25, 0.25], ["Sc", "4a", 0, 0, 0], ["Ga", "4e", 0, 0.25, 0.6293], ["O", "8h", 0, 0.007, 0.2468], ["O", "8i", 0.2435, 0.25, 0.0031]], "relaxed_in": "r²SCAN", "starting_structure": "a calculated one from the Alexandria database"}, "ground_state": {"method": "r²SCAN", "program": "our DFT code", "energy_above_hull_meV_per_atom": 36, "magnetic_order": "none"}, "notes_on_the_results": {"notes": ["Charges from +2 to 0 were calculated, in a supercell of 84 atoms whose images lie 10.3 Å apart. There, at one mean-value k-point, away from Γ, VASP relaxed seven defect structures with PBEsol, and then, with r²SCAN, the best at each charge that the defect held. A relaxation stops, often at its first step in the second functional, once it is predicted to gain under 4 meV more in the first or 8 meV in the second, and that gain is counted. One that runs out of steps may have up to 50 meV left. The size correction (after Kumagai and Oba) uses a static permittivity of 11.2 to 12.2 by axis. Of two sites it is on the one that is lowest at a charge of +2, by 0.63 eV in PBEsol. Its other charges were started only there, and on another site its levels may differ.", "VASP then ran DD-RSH-CAM on three of the defect's structures and on the perfect cell, with the atoms held. Those are the states that were stable in r²SCAN or might become so, and the hybrid hasn't tested any other charge. The valence-band top is the perfect cell's highest level, moved by r²SCAN's step from its k-point to the true top, and the gap of 6.4 eV is DD-RSH-CAM's by our DFT code. DD-RSH-CAM's share of exact exchange falls from 100% at short range to 27% at long range, which is the inverse of the crystal's electronic permittivity, and is half way between at 0.3 Å.", "As the Fermi level rises through the gap, the defect's charge goes from +2 to +1, then 0. (+2/+1) lies 4.19 eV above the valence-band top and 2.23 eV below the conduction-band bottom. (+1/0) lies 4.22 eV above the valence-band top and 2.21 eV below the conduction-band bottom. No negative state was found to be stable in the gap.", "Counting from the valence-band top, the study from r²SCAN's energies, in HSE06's gap of 4.8 eV, has (+2/+1) at 2.89 eV; (+1/0) at 2.95 eV. That puts (+2/+1) 1.89 eV and (+1/0) 1.83 eV below HSE06's conduction-band bottom.", "At a charge of +2, its nearest Ga (at first 1.88 Å away) moves about 0.85 Å outwards, its 2 nearest Mg (at first 2.09 Å away) move about 0.25 Å outwards, and its nearest Sc (at first 2.09 Å away) moves about 0.25 Å outwards. At a charge of +1, with one unpaired electron and 43% of the atoms' spin on one Ga, its nearest Ga (at first 1.88 Å away) moves about 0.1 Å outwards, its 2 nearest Mg (at first 2.09 Å away) move about 0.15 Å outwards, and its nearest Sc (at first 2.09 Å away) moves about 0.15 Å outwards. At a charge of 0, its nearest Ga (at first 1.88 Å away) moves about 0.3 Å inwards, its 2 nearest Mg (at first 2.09 Å away) move about 0.1 Å outwards, and its nearest Sc (at first 2.09 Å away) moves about 0.1 Å outwards.", "No run was made at a negative charge, since the search stops where PBEsol shows no level of the defect's own for more electrons, so such a state isn't ruled out.", "The charge +1 is stable by only 0.01 eV, which is within this method's error, so it may not be stable at all. In our tests on nine oxides of Zn, Cd or main-group metals, DD-RSH-CAM's gap was always wider than the measured one, by 0.7 eV on average. So this gap may be too wide, and levels may lie nearer one edge or both than is given."]}, "run_times": {"this_property": ["Our DFT code, r²SCAN DFPT permittivity and Born charges with their ground state (14 atoms, 4×4×4 k-mesh, further k-points of its own for the field's response): 10 s on 16 vCPUs (AMD EPYC).", "Our DFT code, RPA@r²SCAN dielectric matrix at one q-point with its ground state (14 atoms, 4 k-points, 636 empty bands, 150 eV screening cutoff): 10 s on 16 vCPUs (Intel Xeon).", "Our DFT code, DD-RSH-CAM single point (14 atoms, 45 k-points): 23 s on 16 vCPUs (Intel Xeon).", "Our DFT code, DD-RSH-CAM's screened stand-in single point with band energies (14 atoms, 45 k-points, bands at 2 k-points): 34 s on 16 vCPUs (Intel Xeon).", "Our DFT code, r²SCAN single point (14 atoms, 4×4×4 k-mesh): 8 s on 4 vCPUs (Intel Xeon).", "Our DFT code, HSE06 single point with band energies (14 atoms, 45 k-points, bands at 2 k-points): 18 s on 16 vCPUs (AMD EPYC).", "Our DFT code, r²SCAN single point with band energies (14 atoms, 5×5×5 k-mesh, bands at 4 k-points): 10 s on 4 vCPUs (Intel Xeon).", "Our DFT code, r²SCAN DFPT Γ-point phonons, permittivity and Born charges with their ground state (14 atoms, 4×4×4 k-mesh, further k-points of its own for the field's response): 21 s on 16 vCPUs (AMD EPYC).", "pydefect, finite-size charge corrections, 9 runs: 1 to 3 s each on 4 vCPUs, summing to 20 s.", "Its runs, timed or not, include those on the perfect crystal, and the semilocal search for the defect's structures."]}}